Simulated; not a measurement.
{"formula": "Rb3Li2PbCl9", "space_group": "P-3m1", "property": "band gap", "method": {"name": "HSE06, without phonons or spin–orbit coupling, but for the values that name the coupling", "program": "dft", "known_error": "In our tests on 150 semiconductors to which it gave 1 to 4 eV, HSE06 missed the measured gap by 0.3 eV on average, and was up to about 1 eV too narrow in ionic ones."}, "notes": ["The change that spin–orbit coupling makes to the gap is from HSE06 made self-consistent with it."], "values": {"band_gap_eV": 1.48, "gap_type": "indirect, but nearly direct", "valence_top_at": "A", "conduction_bottom_at": "Γ", "least_direct_gap_eV": 1.5, "least_direct_gap_at": "Γ", "band_gap_with_spin_orbit_eV": 1.51, "least_direct_gap_with_spin_orbit_eV": 1.53}, "structure": {"cell": {"a": 7.185, "c": 8.918}, "sites": [["Rb", "1a", 0, 0, 0], ["Rb", "2d", "1/3", "2/3", 0.3029], ["Li", "2d", "1/3", "2/3", 0.8927], ["Pb", "1b", 0, 0, 0.5], ["Cl", "3e", 0.5, 0, 0], ["Cl", "6i", 0.1665, 0.8335, 0.6634]], "relaxed_in": "r²SCAN+rVV10", "starting_structure": "a calculated one from the Alexandria database"}, "ground_state": {"method": "r²SCAN+rVV10", "program": "dft", "energy_above_hull_meV_per_atom": 32, "band_gap_eV": 0.71, "band_gap_with_spin_orbit_eV": 0.74, "magnetic_order": "none"}, "notes_on_the_results": {"notes": ["The coupling changes the ground state's gap by at most a third, and on average narrows its direct gaps by under a third of the least one, so the bands are taken not to be inverted by it."]}, "run_times": {"this_property": ["HSE06 single point with band energies, 2 runs (15 atoms): 24 s (18 k-points, bands at 2 k-points) and 85 s (36 k-points, bands at 3 k-points) on 16 vCPUs (Intel Xeon).", "HSE06+SOC single point with band energies (15 atoms, 36 k-points, bands at 1 k-point): 1.9 min on 32 vCPUs (Intel Xeon).", "Together these used 89 vCPU-minutes."]}}